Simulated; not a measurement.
{"formula": "C6H4AgNO2", "space_group": "P2_1/c", "property": "band gap under pressure", "method": {"name": "r²SCAN+rVV10, from cells of slightly less and more volume with the shape and atoms relaxed, at 0 K", "program": "dft", "known_error": "In our tests of r²SCAN on nine mostly stiff crystals without moments, the gap's dE/d ln V was on average 1.0 eV from the measured one and its dE/dP 7 meV per GPa, though a soft crystal's error per GPa can be many times that."}, "notes": ["Its molecules, chains or layers are only weakly bound to one another, so the modulus, and any slope per GPa, is rough.", "The remaining notes are on the crystal's structure and ground state.", "r²SCAN+rVV10 puts Cu's and Ag's filled d levels too high, so such a compound's gap is typically 0.6 to 1.1 eV too narrow, and can close."], "caution": "The crystal's structure or ground state is in some doubt; see the notes after the results.", "structure": {"cell": {"a": 7.902, "b": 9.107, "c": 7.817, "beta": 94.86}, "sites": [["Ag", "4e", 0.2255, 0.17, 0.4363], ["C", "4e", 0.113, 0.6475, 0.8945], ["C", "4e", 0.1241, 0.7007, 0.4013], ["C", "4e", 0.2561, 0.635, 0.5024], ["C", "4e", 0.2722, 0.029, 0.0125], ["C", "4e", 0.3535, 0.6234, 0.082], ["C", "4e", 0.3716, 0.7258, 0.5961], ["O", "4e", 0.1991, 0.1, 0.8861], ["O", "4e", 0.3522, 0.0856, 0.1397], ["N", "4e", 0.2273, 0.5605, 0.9817], ["H", "4e", 0.0129, 0.5945, 0.8133], ["H", "4e", 0.0305, 0.6346, 0.3267], ["H", "4e", 0.4411, 0.5511, 0.1552], ["H", "4e", 0.4743, 0.6802, 0.6804]], "relaxed_in": "r²SCAN+rVV10", "starting_structure": "a measured one from the Crystallography Open Database"}, "values": {"gap_slope_with_pressure_meV_per_GPa": -161, "gap_slope_with_log_volume_eV": 3.04, "least_direct_gap_slope_with_log_volume_eV": 3.0, "hydrostatic_bulk_modulus_GPa": 19.0}, "ground_state": {"method": "r²SCAN+rVV10", "program": "dft", "energy_above_hull_meV_per_atom": 268, "band_gap_eV": 2.33, "magnetic_order": "none"}, "notes_on_the_results": {"notes": ["With 2% less and more volume (steps of 0.02 in ln V), and the shape and atoms relaxed, the pressure changes by +0.41 and −0.35 GPa, which is a bulk modulus of 19.0 GPa. Each 1% of volume changes a by 1.08%, b by 0.02% and c by −0.06%, and the angles too.", "The r²SCAN+rVV10 gap changes by −63 meV when squeezed and by +59 meV when stretched, so dE/d ln V is 3.04 eV and dE/dP is −160.6 meV per GPa.", "The least direct gap changes by −63 meV when squeezed and by +57 meV when stretched, so its dE/d ln V is 3.00 eV and its dE/dP is −158.2 meV per GPa.", "The remaining notes are on the crystal's structure and ground state.", "Its volume ends 8% smaller and its cell's a ends 8% shorter than in the measured structure from which it began. The calculation leaves out thermal and zero-point expansion."]}, "run_times": {"this_property": ["r²SCAN+rVV10 relaxation in a fixed cell, 9 runs (56 atoms, 72 k-points): from 19 s (1 step) to 77 s (8 steps) on 16 vCPUs (AMD EPYC), summing to 7.1 min.", "r²SCAN+rVV10 single point with band energies, 3 runs (56 atoms, 3×3×3 k-mesh, bands at 41 k-points): 17 to 19 s each on 16 vCPUs (AMD EPYC), summing to 53 s.", "Together these used 2.1 vCPU-hours."]}}